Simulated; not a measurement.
{"formula": "K2Zr2O5", "space_group": "Pnna", "property": "band gap", "method": {"name": "HSE06, without phonons or spin–orbit coupling, but for the values that name the coupling", "program": "dft", "known_error": "In our tests on crystals other than halides to which it gave 4 to 6 eV, HSE06 missed 14 measured band gaps by 0.4 eV on average, nearly always too narrow, and 28 edges of absorption by as much, either way."}, "notes": ["Coordinates of k are in the reciprocal axes of the conventional cell."], "values": {"band_gap_eV": 5.62, "gap_type": "direct", "valence_top_at": "zone-boundary point k = (0, 0, 0.5)", "conduction_bottom_at": "zone-boundary point k = (0, 0, 0.5)", "least_direct_gap_eV": 5.62, "band_gap_with_spin_orbit_eV": 5.62}, "structure": {"cell": {"a": 5.854, "b": 10.799, "c": 8.725}, "sites": [["K", "8e", 0.0653, 0.1668, 0.0756], ["Zr", "8e", 0.0315, 0.0764, 0.6603], ["O", "4c", 0.25, 0, 0.2434], ["O", "4c", 0.25, 0, 0.8249], ["O", "4d", 0.4909, 0.25, 0.25], ["O", "8e", 0.1268, 0.6065, 0.949]], "relaxed_in": "r²SCAN", "starting_structure": "a measured one from the Crystallography Open Database"}, "ground_state": {"method": "r²SCAN", "program": "dft", "energy_above_hull_meV_per_atom": 13, "band_gap_eV": 4.53, "magnetic_order": "none"}, "notes_on_the_results": {"notes": ["The valence bands are as high at a point near k = (0, 0, 0.33), to within 0.01 eV.", "Spin–orbit coupling doesn't change the gap in r²SCAN on this structure, and so is taken not to change HSE06's."]}, "run_times": {"this_property": ["HSE06 single point with band energies (36 atoms, 18 k-points, bands at 6 k-points): 34 s on 16 vCPUs (AMD EPYC 9R45).", "r²SCAN+SOC single point with band energies (36 atoms, 24 k-points, with a search for the band edges over many further k-points): 38 s on 16 vCPUs (AMD EPYC).", "Together these used 19 vCPU-minutes.", "Of these, the runs added for a study of the band edges with spin–orbit coupling (methods run: r²SCAN+SOC) used 10 vCPU-minutes.", "A calculation may also rest on runs that weren't added for it."]}}